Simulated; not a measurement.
{"formula": "CaNi5Zn7", "space_group": "Imm2", "property": "relaxed structure and formation energy", "method": {"name": "r²SCAN", "program": "dft", "known_error": "On alloys and other crystals with few anions or none in our tests, it missed measured formation enthalpies by 0.05 eV per atom and volumes by 1.5% on average. Its competing phases and elements may have used any of our builds. Put on one zero, their energies agreed within 0.13 meV per atom in nine of ten, but about one magnetic run in fifty ended in another state."}, "notes": ["A learned potential took the relaxation's first steps, and DFT finished it. No distortion of lower symmetry was looked for, except any that an order of spins or orbitals brings, so the crystal may be unstable against one.", "The hull is built from a list of measured and predicted phases of these elements, in the same method. Most of those were relaxed by a learned potential and then loosely by DFT, which in a few left the potential's cell as it was.", "In our tests the cohesive energies of 22 transition metals missed by 0.4 eV per atom on average, and a compound carries its elements' errors in proportion.", "The states at the Fermi level are averaged over about 0.1 eV.", "A label such as Ni1 counts that element's sites, in the structure's order.", "The formation energy is relative to fcc Ca, ferromagnetic fcc Ni and hcp Zn.", "Our list of phases has no other structure of this formula, so none was compared."], "values": {"formation_energy_eV_per_atom": -0.248, "energy_above_hull_meV_per_atom": 31, "cohesive_energy_eV_per_atom": 2.99, "band_gap_eV": 0.0, "states_at_fermi_level_per_eV_per_atom": 0.38, "unenhanced_sommerfeld_coefficient_mJ_per_K2_per_mol_of_atoms": 0.91, "density_g_per_cm3": 7.48, "volume_Å3_per_atom": 13.5, "magnetic_order": "none", "dimensions_of_bonding": 3, "is_polar": true, "nearest_neighbours_Å": {"Ni–Zn": 2.43, "Ni–Ni": 2.46, "Ca–Zn": 2.8}, "neighbours": {"Ca": "10 Zn at 2.80 to 3.18 Å and 10 Ni (2 at 3.12, 4 at 3.18 and 4 at 3.27 Å)", "Ni1": "4 Ni at 2.46 Å, 6 Zn (2 at 2.52 and 4 at 2.65 Å) and 2 Ca at 3.12 Å [distorted icosahedron]", "Ni2": "7 Zn at 2.43 to 2.61 Å, 3 Ni (1 at 2.46, 1 at 2.47 and 1 at 2.50 Å) and 2 Ca at 3.18 and 3.27 Å [icosahedron]", "Zn1": "4 Ni at 2.56 Å, 9 Zn (5 at 2.65 to 2.74 and 4 at 3.15 Å) and 1 Ca at 2.89 Å", "Zn2": "6 Ni (4 at 2.57 and 2 at 2.65 Å), 7 Zn (1 at 2.67, 2 at 2.75 and 4 at 3.07 Å) and 1 Ca at 2.80 Å", "Zn3": "4 Ni at 2.45 Å, 6 Zn (2 at 2.65, 2 at 2.67 and 2 at 2.68 Å) and 2 Ca at 3.18 Å [distorted icosahedron]", "Zn4": "5 Ni (2 at 2.43, 2 at 2.47 and 1 at 2.65 Å), 5 Zn at 2.67 to 2.75 Å and 2 Ca at 3.08 Å [distorted icosahedron]", "Zn5": "5 Ni (2 at 2.51, 1 at 2.52 and 2 at 2.61 Å), 8 Zn (4 at 2.62 to 2.72 and 4 at 3.07 to 3.15 Å) and 1 Ca at 2.92 Å"}, "lowest_mixture_of_other_formulas": [{"formula": "NiZn", "space_group": "P4/mmm", "share_of_atoms": 0.479, "formation_energy_eV_per_atom": -0.254, "structure_is_from": "the Materials Project"}, {"formula": "CaNi2Zn3", "space_group": "P6/mmm", "share_of_atoms": 0.359, "formation_energy_eV_per_atom": -0.31, "structure_is_from": "the Materials Project"}, {"formula": "Ca2Ni3Zn14", "space_group": "R-3m", "share_of_atoms": 0.162, "formation_energy_eV_per_atom": -0.284, "structure_is_from": "our own calculations"}], "energy_above_that_mixture_meV_per_atom": 31}, "structure": {"cell": {"a": 4.973, "b": 8.441, "c": 8.363}, "sites": [["Ca", "2a", 0, 0, 0], ["Ni", "2b", 0, 0.5, 0.2743], ["Ni", "8e", 0.2486, 0.2505, 0.7584], ["Zn", "2a", 0, 0, 0.3457], ["Zn", "2a", 0, 0, 0.6654], ["Zn", "2b", 0, 0.5, 0.7372], ["Zn", "4d", 0, 0.2843, 0.5044], ["Zn", "4d", 0, 0.345, 0.0163]], "relaxed_in": "r²SCAN", "before_relaxation": {"source": "a calculated one from the Alexandria database", "space_group": "Imm2", "cell": {"a": 5.046, "b": 8.561, "c": 8.484}, "sites": [["Ca", "2a", 0, 0, 0], ["Ni", "2b", 0, 0.5, 0.275], ["Ni", "8e", 0.2483, 0.2505, 0.7577], ["Zn", "2a", 0, 0, 0.3459], ["Zn", "2a", 0, 0, 0.6655], ["Zn", "2b", 0, 0.5, 0.7364], ["Zn", "4d", 0, 0.2867, 0.5033], ["Zn", "4d", 0, 0.3448, 0.0159]]}}, "notes_on_the_results": {"notes": ["The relaxed crystal is itself among the listed phases, one from Alexandria.", "No lower state came from starting with parallel or opposed spins."]}, "run_times": {"relaxation_and_ground_state": ["The learned potential PET-OMat, first guess at the structure, which DFT may not use (13 atoms): 10 s on 4 vCPUs (AMD EPYC).", "r²SCAN single point, 5 runs: from 13 s (13 atoms, 256 k-points, light settings) to 2.1 min (26 atoms, 90 k-points, spin-polarised, light settings) on 4 vCPUs, summing to 4.1 min.", "r²SCAN single point, 5 runs (light settings): from 11 s (13 atoms, 180 k-points, spin-polarised) to 1.8 min (26 atoms, 128 k-points, spin-polarised) on 16 vCPUs, summing to 3.6 min.", "r²SCAN relaxation (13 atoms, 256 k-points, 6 steps): 2.0 min on 4 vCPUs (AMD EPYC 7R43).", "r²SCAN relaxation (13 atoms, 500 k-points, 4 steps): 16 s on 16 vCPUs (AMD EPYC).", "r²SCAN single point with band energies (13 atoms, 256 k-points, bands at 228 k-points): 21 s on 16 vCPUs (AMD EPYC).", "Together these used 93 vCPU-minutes."]}}